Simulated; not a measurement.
{"formula": "C17H15NO5", "space_group": "P-1", "property": "spin–orbit splittings at the band edges", "method": {"name": "r²SCAN with spin–orbit coupling", "program": "dft", "known_error": "In our tests on 11 semiconductors with no atom heavier than tellurium, r²SCAN's split-off energies were typically 5% under the measured ones (in Carrier and Wei, arXiv:cond-mat/0403409), while its gaps are usually too narrow, and its spin splittings have had only one test against measurement (Sakano et al., arXiv:1205.3005)."}, "notes": ["The bands, and so the gap, were made self-consistent with spin–orbit coupling, with no atom moved.", "The crystal has an inversion, which with time reversal keeps every level twofold, so no band's spins are split.", "Coordinates of k are in the reciprocal axes of the conventional cell.", "The remaining notes are on the crystal's structure and ground state.", "In a crystal of molecules, the gap in r²SCAN+rVV10 was typically 35 to 45% narrower than by G₀W₀ in our tests."], "values": {"r²SCAN_gap_without_the_coupling_eV": 2.66, "r²SCAN_gap_with_the_coupling_eV": 2.66, "valence_top_at": "zone-boundary point k = (0.5, 0.5, 0)", "conduction_bottom_at": "zone-boundary point k = (0.5, 0.5, 0.5)", "valence_spin_splitting_meV": 0, "valence_spin_splitting_coefficient_α_eV_Å": 0, "conduction_spin_splitting_meV": 0, "conduction_spin_splitting_coefficient_α_eV_Å": 0}, "structure": {"cell": {"a": 6.784, "b": 10.418, "c": 10.773, "alpha": 68.12, "beta": 78.65, "gamma": 79.24}, "sites": [["C", "2i", 0.0348, 0.3353, 0.009], ["C", "2i", 0.0759, 0.1835, 0.0068], ["C", "2i", 0.1898, 0.3373, 0.2188], ["C", "2i", 0.1888, 0.3847, 0.8773], ["C", "2i", 0.2131, 0.3007, 0.0966], ["C", "2i", 0.2351, 0.5035, 0.3079], ["C", "2i", 0.2303, 0.2327, 0.8749], ["C", "2i", 0.2425, 0.9676, 0.503], ["C", "2i", 0.2403, 0.1946, 0.754], ["C", "2i", 0.2452, 0.0463, 0.5812], ["C", "2i", 0.2513, 0.1486, 0.0937], ["C", "2i", 0.2891, 0.8236, 0.5552], ["C", "2i", 0.2952, 0.9797, 0.712], ["C", "2i", 0.3408, 0.7562, 0.6851], ["C", "2i", 0.3451, 0.8343, 0.7628], ["C", "2i", 0.3649, 0.3506, 0.9639], ["C", "2i", 0.4061, 0.198, 0.9617], ["H", "2i", 0.0395, 0.8831, 0.9773], ["H", "2i", 0.113, 0.6095, 0.9695], ["H", "2i", 0.0761, 0.5084, 0.3524], ["H", "2i", 0.0927, 0.2204, 0.7177], ["H", "2i", 0.1641, 0.4782, 0.7894], ["H", "2i", 0.2003, 0.0184, 0.4028], ["H", "2i", 0.2064, 0.1578, 0.5393], ["H", "2i", 0.2761, 0.0545, 0.1807], ["H", "2i", 0.2848, 0.6062, 0.2683], ["H", "2i", 0.3268, 0.4329, 0.3845], ["H", "2i", 0.3539, 0.2469, 0.6718], ["H", "2i", 0.3735, 0.6439, 0.7242], ["H", "2i", 0.3809, 0.7853, 0.8651], ["H", "2i", 0.4791, 0.4181, 0.9474], ["H", "2i", 0.4456, 0.8581, 0.0579], ["O", "2i", 0.1081, 0.2703, 0.3291], ["O", "2i", 0.2292, 0.803, 0.361], ["O", "2i", 0.263, 0.4569, 0.1944], ["O", "2i", 0.2979, 0.0459, 0.797], ["O", "2i", 0.3049, 0.6136, 0.527], ["N", "2i", 0.2733, 0.7417, 0.4766]], "relaxed_in": "r²SCAN+rVV10", "starting_structure": "a measured one from the Crystallography Open Database"}, "ground_state": {"method": "r²SCAN+rVV10", "program": "dft", "energy_above_hull_meV_per_atom": 440, "magnetic_order": "none"}, "notes_on_the_results": {"notes": ["Without the coupling, neither edge is a threefold level that lies clear of the other bands, so no split-off energy is given."]}, "run_times": {"this_property": ["r²SCAN single point, 2 runs (76 atoms): 19 s (18 k-points) and 35 s (72 k-points) on 16 vCPUs (Intel Xeon).", "r²SCAN single point with band energies, 2 runs (76 atoms, 18 k-points): 24 s (bands at 45 k-points) and 29 s (bands at 83 k-points) on 16 vCPUs (Intel Xeon).", "r²SCAN+SOC single point with band energies (76 atoms, 18 k-points, with a search for the band edges over many further k-points): 54 s on 16 vCPUs (Intel Xeon).", "Together these used 43 vCPU-minutes."]}}